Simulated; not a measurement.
{"formula": "Sr2RuO4", "space_group": "I4/mmm", "property": "surface energy and work function", "of": {"face": "(1 0 1)", "termination": "half a plane of O, with Sr at 0.54 Å beneath it as cut"}, "method": {"name": "r²SCAN on a slab", "program": "dft", "known_error": "In our r²SCAN tests on four faces of Fe and Ni, work functions were 0.25 to 1.0 eV too low, and Fe's mean surface energy matched measurement; other magnets' are untested."}, "notes": ["The slab was started in the crystal's magnetic order, and no other was tried at the face.", "The surface stress is rough: in our test on one face of a metal, it went from 0.8 to 1.9 N/m with the mesh and the thickness.", "The moments are sizes, for each element's outermost atoms, however deep those lie. Each is within a sphere whose radius is about 0.4 of its atom's shortest bond, so a change in that bond at the face changes the value by that alone.", "The cut leaves half of one plane on each side, and a face that ends in a whole plane can have very different values.", "The cut breaks 31.0 Sr–O (2.69 to 2.76 Å) and 3.9 Ru–O (1.95 Å) bonds per nm², for the two new faces together.", "The slab is bare and stoichiometric. A learned potential (PET-OMat) chose its cut and starting positions, from which r²SCAN relaxed it. A reconstruction may have been missed, and no other thickness was tried.", "The remaining notes are on the crystal's structure and ground state.", "Without a U, r²SCAN can turn an insulating oxide or halide with moments into a metal.", "r²SCAN can give a metal moments that are too large, or that the real one lacks, and can choose the wrong order."], "caution": "The crystal's structure or ground state is in some doubt; see the notes after the results.", "structure": {"cell": {"a": 3.89, "c": 12.691}, "sites": [["Sr", "4e", 0, 0, 0.3538], ["Ru", "2a", 0, 0, 0], ["O", "4c", 0, 0.5, 0], ["O", "4e", 0, 0, 0.1618]], "relaxed_in": "r²SCAN", "starting_structure": "a measured one from the Crystallography Open Database", "slab": {"atoms": 42, "thickness_A": 11.2, "surface_cell": {"a": 3.89, "b": 13.27, "gamma": 90.0}}}, "values": {"surface_energy_J_per_m2": 1.31, "work_function_eV": 2.41, "tensile_surface_stress_averaged_over_directions_N_per_m": 0.3, "outer_atoms_move_out_from_slab_middle_A": {"O": -0.09}, "moment_within_spheres_of_topmost_atoms_μB": {"Ru": {"least": 0.89, "greatest": 1.2}}, "their_moment_within_spheres_in_the_crystal_μB": {"Ru": 1.09}}, "ground_state": {"method": "r²SCAN", "program": "dft", "energy_above_hull_meV_per_atom": 0, "magnetic_order": "ferromagnetic", "kind_of_order_is_decided_in_this_method": false}, "notes_on_the_results": {"notes": ["Another cut of this face gives 1.3 J/m², as the mean of its two sides.", "Another cut of this face gives 1.25 J/m², as the mean of its two sides.", "The remaining notes are on the crystal's structure and ground state.", "The magnetic order is undecided, since the lowest states are too close to rank with confidence.", "The Ru ions lie on a symmetry axis and, by a rough count from the net moment, may have their d level partly filled, and no run started from a Jahn–Teller distortion that alternates from ion to ion. So r²SCAN could have missed a gap that needs such a distortion, or an order of the orbitals or charges.", "The ground state leaves out spin–orbit coupling, which is strong on Ru, and can change or remove the moments, and with them the order and any gap."]}, "run_times": {"this_property": ["The learned potential PET-OMat, first guess at the structure, which DFT may not use (7 atoms): 6 s on 4 vCPUs (AMD EPYC).", "The learned potential PET-OMat, screening and relaxations of candidate slabs, 3 runs (at most 96 atoms): from 64 s (1 face) to 2.7 min (13 faces) on 16 vCPUs (Intel Xeon), summing to 4.9 min.", "r²SCAN relaxation in a fixed cell, 5 runs (spin-polarised, cell with vacuum): from 48 s (14 atoms, 100 k-points, 3 steps) to 29 min (42 atoms, 30 k-points, 7 steps) on 16 vCPUs (AMD EPYC), summing to 60 min.", "r²SCAN single point, 10 runs (spin-polarised): from 40 s (14 atoms, 196 k-points, cell with vacuum) to 14 min (56 atoms, 49 k-points, cell with vacuum) on 16 vCPUs, summing to 50 min.", "Together these used 30 vCPU-hours.", "These runs were for 5 cuts of its faces together."]}}